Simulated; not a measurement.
{"formula": "MgO", "space_group": "Fm-3m", "property": "point defect", "of": {"defect": "interstitial Pt"}, "method": {"name": "r²SCAN supercell at one k-point, searched from several starting structures in PBEsol, corrected for its size, and set against HSE06's band edges, with the energies of the states that are stable or nearly so from a larger supercell of 160 atoms", "program": "VASP 6.6.1, with our DFT code for the band edges and the permittivity, and pydefect 0.10.1 for the correction", "known_error": "Twenty-nine levels of Ti to Cu, nearly all in tetrahedral semiconductors, were 0.2 eV from measured ones on average, but both in gaps of over 3.5 eV were 0.8 too high; formation energies were 0.5 eV off for Schottky and Frenkel pairs, nearly all in halides, and a like calculation of neutral oxygen vacancies was 0.8 eV off; those tests had no larger supercell and no 4d or 5d guest."}, "notes": ["Charges from +5 to 0 were calculated, in a supercell of 78 atoms whose images lie 9.9 Å apart. There, at one mean-value k-point, away from Γ, VASP relaxed ten defect structures with PBEsol, and then, with r²SCAN, the best at each charge that the defect held. A relaxation stops, often at its first step in the second functional, once it is predicted to gain under 4 meV more in the first or 8 meV in the second, and that gain is counted. One that runs out of steps may have up to 50 meV left. The size correction (after Kumagai and Oba) uses a static permittivity of 9.8.", "Spin–orbit coupling is left out, though it is strong in the 5d shell of Pt, so any level or spin that involves that shell is less sure.", "The remaining notes are on the crystal's structure and ground state.", "The gap in r²SCAN is typically 20 to 30% too narrow, by our tests."], "caution": "Some of these results are doubtful; see the notes after them.", "structure": {"cell": {"a": 4.204}, "sites": [["Mg", "4a", 0, 0, 0], ["O", "4b", 0.5, 0.5, 0.5]], "relaxed_in": "r²SCAN", "starting_structure": "a measured one from the Crystallography Open Database"}, "values": {"host_band_gap_eV": 6.54, "stable_charges": [4, 2, 1, 0], "further_charges_may_be_stable": true, "transition_levels": [{"charges": "+4/+2", "above_valence_band_eV": 0.65, "below_conduction_band_eV": 5.89}, {"charges": "+2/+1", "above_valence_band_eV": 2.45, "below_conduction_band_eV": 4.09}, {"charges": "+1/0", "above_valence_band_eV": 2.79, "below_conduction_band_eV": 3.76}], "formation_energy_with_fermi_level_at_valence_band_top_eV": {"+4": 4.01, "+3": 4.77, "+2": 5.31, "+1": 7.76, "0": 10.54}, "formation_energy_with_fermi_level_in_mid_gap_eV": 10.54, "growth_for_these_energies": {"favours_the_defect": "most", "chemical_potentials_from_elements_at_0_K_eV": {"Pt": 0.0}, "in_equilibrium_with": ["elemental Pt"]}, "unpaired_electrons": {"+4": 0, "+2": 0, "+1": 1, "0": 0}, "capture_of_a_carrier": {"charge_before": 1, "captures": "electron", "zero_phonon_line_eV": 3.76, "relaxation_energy_eV": 1.42, "mean_phonon_energy_meV": 65, "huang_rhys_factor": 21.9, "classical_barrier_to_nonradiative_capture_eV": 0.96, "emission_peak_if_radiative_eV": 2.33, "emission_width_at_300_K_eV": 0.78}}, "ground_state": {"method": "r²SCAN", "program": "our DFT code", "energy_above_hull_meV_per_atom": 0, "magnetic_order": "none"}, "notes_on_the_results": {"notes": ["Aligned by the mean electrostatic potential, HSE06's valence-band top lies 0.84 eV below r²SCAN's, and its conduction-band bottom 0.04 eV above r²SCAN's, whose gap is 5.66 eV with the supercell's settings. Unless it is said below, a deep level stays put while those edges move, so its depth changes by that edge's shift.", "With r²SCAN, VASP also relaxed the states that are stable or nearly so in a larger supercell, of 160 atoms whose images lie 12.6 Å apart, and corrected them likewise. That changed their energies by −0.90 eV at +4, −0.35 eV at +3, −0.26 eV at +2, −0.19 eV at +1 and −0.15 eV at 0. The results include those changes, while the structures, the relaxation that follows a capture and any other state's energy are the first cell's. Counting from the valence-band top, the first cell alone gave (+4/+3) at 0.21 eV; (+3/+2) at 0.44 eV; (+2/+1) at 2.38 eV; (+1/0) at 2.75 eV. A still larger cell might move (+4/+2) and the formation energy by up to as much again, either way.", "The level (+4/+2) takes more than one electron at once (negative U), and there the charge +3 lies 0.11 eV higher.", "At a charge of +4, it has 6 O at 1.94 to 2.12 Å and 2 Mg at 2.31 Å, and 2 Mg atoms have moved 0.8 Å away from it. At a charge of +2, it has 4 O at 1.95 to 2.14 Å and 2 Mg at 2.22 Å, and 2 Mg atoms have moved 0.8 Å away from it. At a charge of +1, with one unpaired electron and 58% of the atoms' spin on one Pt, it has 3 O at 1.97 to 2.32 Å and 2 Mg at 2.19 to 2.25 Å, and one Mg atom has moved 0.9 Å away from it. At a charge of 0, it has 2 O at 1.96 Å and 2 Mg at 2.20 Å, and 2 Mg atoms have moved 0.7 Å away from it.", "At a charge of +1 the defect can capture an electron from the conduction-band bottom, which frees 3.76 eV. The atoms then move, by 3.0 amu^½ Å in mass-weighted distance, and give 1.42 eV to phonons, so the emission peaks at 2.33 eV. Of that relaxation, 0.50 eV is the correction for the cell's size, mostly for the ions' polarisation beyond it. The motion and its forces are only those within the cell. By the forces that set off that motion, the phonons' mean energy is 65 meV, and so the Huang–Rhys factor is 22. That makes the band 0.72 eV wide at half its height in the cold, and 0.78 eV at 300 K. The two states' parabolas cross 0.96 eV up, which is the classical barrier to capture without light. Any error in HSE06's gap passes into these energies. Stiff modes rule the phonons' mean energy, so the Huang–Rhys factor is a lower bound. This isn't the light of a transition within Pt's own d or f shells, which wasn't calculated. In our tests in GaN, this method's emission peaks were 0.15 to 0.9 eV too low.", "Where Pt has a partly filled d or f shell, its levels are less sure, since r²SCAN misplaces such a shell. No run was made at a negative charge, since the search stops where PBEsol shows no level of the defect's own for more electrons, so such a state isn't ruled out.", "With the Fermi level at the valence-band top, the formation energy is 5.66 eV at a charge of +5. By these runs that charge is never stable, and in a larger cell the defect may not keep it.", "The size correction reaches 4.9 eV in the first supercell, so the energy at a charge of +4, +3 and +2 is less sure. The level (+4/+2) lies inside r²SCAN's own valence band, and would leave the gap if it moved with that edge to HSE06's. Each charge's spin was chosen at a k-point that splits degenerate levels, and in PBEsol unless another came close there, so a higher one may be the true one. Only its likeliest places were calculated, so a lower one may have been missed. Only the nearest neighbours are listed, so longer bonds may be left out. HSE06 often makes so wide a gap too narrow, by a few tenths of an eV or, in the widest, by over 2 eV, so levels may lie further from one edge or both than is given, and one just inside the true gap may be missed. The edges' error also passes into the formation energies of charged states, and of those with a shallow or localised carrier.", "The functionals r²SCAN, HSE06 and DD-RSH-CAM agree that this defect can turn positive (a donor level), and that it is stable at a charge of +4, +2, +1 and 0. A level counts here however deep it is, and needn't dope the crystal. Further charges may be stable in each. Of the levels that can be compared, (+4/+2) differs most: r²SCAN, HSE06 and DD-RSH-CAM put it 10%, 9% and 22% of the way up their gaps, and differ by 13% of the gap. These results aren't independent: each hybrid starts from r²SCAN's structures and spins and tries no other charge, and r²SCAN takes HSE06's band edges.", "Across a series of dopants between the atoms in this crystal, r²SCAN, HSE06 and DD-RSH-CAM mostly agree on the trend of the levels that all three give as values. Among 10 dopants, 93 pairs of those levels have the same charges and lie at least 5% of the gap apart in some functional, and all three put 79 of these pairs in the same order. That leaves out any level that one of them doesn't settle, on which they may agree less. On whether a dopant can turn positive, negative, both or neither anywhere in the gap, they agree for 8 of the 9 whose stable charges all three give.", "The remaining notes are on the crystal's structure and ground state.", "Learned potentials relaxed some other structures of this formula and put them higher, and DFT didn't calculate them, so one may still be lower."]}, "run_times": {"this_property": ["Our DFT code, r²SCAN single point (2 atoms, 8×8×8 k-mesh): 4 s on 4 vCPUs (Intel Xeon).", "Our DFT code, HSE06 single point (2 atoms, 7×7×7 k-mesh): 2 s on 16 vCPUs (Intel Xeon).", "Our DFT code, r²SCAN single point with band energies (2 atoms, 10×10×10 k-mesh, bands at 4 k-points): 6 s on 4 vCPUs (Intel Xeon).", "Our DFT code, r²SCAN DFPT Γ-point phonons, permittivity and Born charges with their ground state (2 atoms, 8×8×8 k-mesh, further k-points of its own for the field's response): 7 s on 4 vCPUs (Intel Xeon).", "pydefect, finite-size charge corrections, 19 runs: 1 to 3 s each on 4 vCPUs, summing to 47 s.", "Its runs, timed or not, include those on the perfect crystal, and any on an element, but not those behind its hull of competing phases."]}}